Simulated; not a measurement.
{"formula": "LiLa4CoO8", "space_group": "Cmmm", "property": "dielectric response", "method": {"name": "r²SCAN+U (U = 2.3 eV on Co) finite displacements for the vibrations and the Born charges, by forces and Berry phases, and HSE06 perturbation theory for the electronic permittivity, at 0 K, in its magnetic order and averaged over that order's domains", "program": "dft", "known_error": "In our tests of this method on magnetic insulators in which HSE06 gave a value, most of them with a U, the electronic permittivity was typically 5% from the measured one (12 crystals, whose mean errors reached 10%), and the static one typically 7% (15, many measured at room temperature, whose mean errors reached 21%)."}, "notes": ["Perturbation theory here doesn't take r²SCAN with spin, so the electronic permittivity is HSE06's, on the same structure.", "The indices and the reflectance, at normal incidence, hold well below the gap and above the vibrations, and the polarisability is by Clausius and Mossotti's relation. A single permittivity is a mean over directions, and the single index and the reflectance follow from the mean electronic permittivity. The principal indices are listed lowest first, and the birefringence is their spread.", "Tensors have x along a and y in the plane of a and b, and a Born tensor is that of the atom at its site's listed position, with a row for each direction of the field. An element's sites are numbered in the structure's order.", "The listed frequencies are harmonic, at Γ and transverse, with each degenerate set given once. Stability away from Γ wasn't calculated.", "The remaining notes are on the crystal's structure and ground state.", "In our tests on oxides, the gap in r²SCAN with a U missed measured ones by 0.5 eV on average, and was about as often too wide as too narrow.", "r²SCAN+U can choose the wrong magnetic order, or give one to a crystal that really has none."], "caution": "Some of these results are doubtful; see the notes after them.", "structure": {"cell": {"a": 5.301, "b": 12.978, "c": 5.304}, "sites": [["Li", "2a", 0, 0, 0], ["La", "4i", 0, 0.3619, 0], ["La", "4j", 0, 0.1373, 0.5], ["Co", "2c", 0.5, 0, 0.5], ["O", "4i", 0, 0.1804, 0], ["O", "4j", 0, 0.3212, 0.5], ["O", "8o", 0.2546, 0, 0.2556]], "relaxed_in": "r²SCAN+U (U = 2.3 eV on Co)", "starting_structure": "a calculated one from the Materials Project"}, "values": {"static_permittivity": 35.8, "electronic_permittivity": 4.65, "ionic_permittivity": 31.1, "refractive_index": 2.16, "principal_refractive_indices": [2.146, 2.152, 2.172], "birefringence": 0.026, "reflectance_below_the_gap": 0.134, "electronic_polarisability_Å3_per_formula_unit": 23.9, "static_permittivity_tensor": [[39.6, 0, 0], [0, 28.7, 0], [0, 0, 39.1]], "electronic_permittivity_tensor": [[4.63, 0, 0], [0, 4.72, 0], [0, 0, 4.6]], "born_charges_e": [{"site": "Li", "mean": 1.34, "tensor": [[1.47, 0, 0], [0, 1.08, 0], [0, 0, 1.48]]}, {"site": "La1", "mean": 4.11, "tensor": [[3.47, 0, 0], [0, 4.66, 0], [0, 0, 4.21]]}, {"site": "La2", "mean": 4.17, "tensor": [[4.29, 0, 0], [0, 4.72, 0], [0, 0, 3.5]]}, {"site": "Co", "mean": 2.27, "tensor": [[2.61, 0, 0], [0, 1.66, 0], [0, 0, 2.54]]}, {"site": "O1", "mean": -2.69, "tensor": [[-2.63, 0, 0], [0, -2.85, 0], [0, 0, -2.59]]}, {"site": "O2", "mean": -2.63, "tensor": [[-2.33, 0, 0], [0, -3.21, 0], [0, 0, -2.36]]}, {"site": "O3", "mean": -2.38, "tensor": [[-2.42, 0, -0.07], [0, -2.35, 0], [-0.07, 0, -2.39]]}], "infrared_active_frequencies_cm-1": [96, 108, 126, 142, 147, 177, 185, 193, 218, 223, 284, 305, 402, 404, 405, 517, 533, 535, 672, 673], "permittivity_that_each_adds": [3.35, 5.22, 0.0, 7.51, 5.51, 0.0, 5.05, 0.13, 0.07, 0.09, 2.79, 0.02, 0.01, 0.5, 0.49, 0.01, 0.06, 0.06, 0.14, 0.14], "other_optical_frequencies_cm-1": [18, 84, 92, 113, 154, 158, 173, 231, 232, 234, 249, 292, 293, 325, 367, 411, 523, 532, 716], "highest_polar_longitudinal_frequency_cm-1": 724}, "ground_state": {"method": "r²SCAN+U", "program": "dft", "energy_above_hull_meV_per_atom": 0, "magnetic_order": "antiferromagnetic"}, "notes_on_the_results": {"notes": ["Of the 31.1 that the ions add to the mean permittivity, 7.51 comes from the vibration at 142 cm⁻¹ (kinetic energy 70% O and 27% La), 5.51 from that at 147 cm⁻¹ (55% O and 44% La) and 5.22 from that at 108 cm⁻¹ (61% La and 36% O). The lowest vibration that adds 0.1 or more is at 96 cm⁻¹ (53% La and 46% O), and adds 3.35. The polar vibrations' mean frequency, weighted by what each adds and taken over inverse squares, is 138 cm⁻¹.", "The lowest optical vibration's kinetic energy is 64% O and 36% La, and the highest one's 100% O.", "The lowest frequency is too near zero to tell whether the crystal would distort, since for such a vibration a real one under 20 cm⁻¹ can't be told from an imaginary one.", "The structure's symmetry forbids piezoelectricity.", "For comparison, the crystal was relaxed again and calculated wholly in PBEsol, with a U of 3.32 eV on Co. Its volume there is 2.5% smaller. Its gap on the k-mesh is then 1.73 eV. That gives a mean electronic permittivity of 5.61 and no firm static one, with the lowest vibration at 34i cm⁻¹. That relaxation, and any run in PBEsol with phonons or Berry phases, count in this record's times, but not in its values."]}, "run_times": {"this_property": ["r²SCAN+U finite-difference Γ-point phonons with their ground state (28 atoms, 45 k-points, spin-polarised): 22 min on 16 vCPUs (Intel Xeon).", "r²SCAN+U single point with Berry-phase polarisation, 27 runs (28 atoms, 4×4×4 k-mesh, spin-polarised): 16 s to 3.3 min each on 16 vCPUs, summing to 45 min.", "HSE06 single point (28 atoms, 12 k-points, spin-polarised): 21 min on 16 vCPUs (Intel Xeon).", "HSE06 DFPT permittivity and Born charges with their ground state (28 atoms, 12 k-points, further k-points of its own for the field's response, spin-polarised): 6.2 min on 32 vCPUs (Intel Xeon).", "PBEsol+U single point, 2 runs (28 atoms, 36 k-points, spin-polarised): 40 to 57 s each on 4 vCPUs (Intel Xeon).", "PBEsol+U single point (28 atoms, 120 k-points, spin-polarised): 35 s on 16 vCPUs (Intel Xeon).", "PBEsol+U search for the lowest filling of the orbitals (28 atoms, 9 k-points, spin-polarised, light settings): 2.6 min on 4 vCPUs (Intel Xeon).", "PBEsol+U relaxation (28 atoms, 36 k-points, spin-polarised, 6 steps): 61 s on 16 vCPUs (Intel Xeon).", "PBEsol+U single point with band energies, 2 runs (28 atoms, 120 k-points, spin-polarised): 53 s (bands at 49 k-points) and 61 s (bands at 22 k-points) on 16 vCPUs (Intel Xeon).", "PBEsol+U DFPT Γ-point phonons, permittivity and Born charges with their ground state (28 atoms, 45 k-points, 96-point k-mesh for the field's response in a reduced basis, spin-polarised): 97 min on 16 vCPUs (Intel Xeon).", "Together these used 54 vCPU-hours."]}}